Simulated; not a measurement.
{"formula": "AgTaS3", "space_group": "Cmcm", "property": "dielectric response", "method": {"name": "r²SCAN perturbation theory, at 0 K", "program": "dft", "known_error": "In our tests against measurements, in r²SCAN, electronic permittivities were typically 5% off (81 crystals)."}, "notes": ["HSE06, or a U, can also open a gap in a crystal that is really a metal, and an insulator's response then doesn't apply to it.", "The remaining notes are on the crystal's structure and ground state.", "A real form can lie above another if it is made at high pressure or temperature. DFT can also misrank two forms, as r²SCAN puts rutile above anatase, and hcp Co above bcc.", "The ground state's two gaps alone don't show whether spin–orbit coupling has inverted the bands.", "r²SCAN puts Cu's and Ag's filled d levels too high, so such a compound's gap is typically 0.6 to 1.1 eV too narrow, and can close."], "caution": "The crystal's structure or ground state is in some doubt; see the notes after the results.", "values": {"static_permittivity": null, "electronic_permittivity": null, "ionic_permittivity": null, "refractive_index": null, "principal_refractive_indices": null, "birefringence": null, "reflectance_below_the_gap": null, "electronic_polarisability_Å3_per_formula_unit": null, "static_permittivity_tensor": null, "electronic_permittivity_tensor": null, "born_charges_e": null, "infrared_active_frequencies_cm-1": null, "permittivity_that_each_adds": null, "other_optical_frequencies_cm-1": null, "highest_polar_longitudinal_frequency_cm-1": null}, "structure": {"cell": {"a": 3.387, "b": 14.137, "c": 7.781}, "sites": [["Ag", "4a", 0, 0, 0], ["Ta", "4c", 0, 0.2627, 0.25], ["S", "4c", 0, 0.8962, 0.25], ["S", "8f", 0, 0.3266, 0.5707]], "relaxed_in": "r²SCAN", "starting_structure": "a calculated one from the Materials Project"}, "ground_state": {"method": "r²SCAN", "program": "dft", "energy_above_hull_meV_per_atom": 11, "magnetic_order": "none"}, "notes_on_the_results": {"notes": ["No permittivity is given. In r²SCAN the crystal has no gap, so it screens a steady field completely.", "The crystal has no gap in r²SCAN, and a separate run found one of 0.39 eV in HSE06. Band gap in HSE06, with spin–orbit coupling: 0.41 eV, against 0.39 eV without it. With it the least direct gap is 0.82 eV.", "The remaining notes are on the crystal's structure and ground state.", "The crystal's relaxation began in space group Cmc2_1 with 10 atoms in the primitive cell, and ended within 0.03 Å of the higher symmetry of space group Cmcm.", "The crystal lies 11 meV per atom above another structure of this formula, one from our own calculations in space group P-1."]}}